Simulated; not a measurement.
{"formula": "CsUPuO6", "space_group": "Imma", "property": "refractive index and optical absorption", "method": {"name": "r²SCAN by independent particles, moved to HSE06's gap, without excitons, local fields, phonons or spin–orbit coupling", "program": "dft", "known_error": "We have no test on magnets, and in our tests on 54 other crystals with direct gaps over 1.2 eV, it missed the refractive index measured below the gap by 3% on average."}, "notes": ["Spin–orbit coupling, which is left out, splits a partly filled f shell, and may change the gap and this spectrum markedly.", "The onsets share the error of HSE06's gap. We have no test on such magnets, and in our tests on four magnetic dioxides of actinides HSE06 missed the measured gap by 0.3 eV on average.", "Coordinates of k are in the reciprocal axes of the conventional cell.", "The remaining notes are on the crystal's structure and ground state.", "A partly filled 5f shell has several states in r²SCAN, and a calculation can end in one that is up to 0.1 eV per atom above the lowest, with another gap and another ranking of the magnetic orders.", "r²SCAN puts the filled 5f levels of plutonium too high and the empty ones too low, so the real gap may be much wider than r²SCAN's, as it was by 1.5 to 2 eV in our tests of three dioxides.", "With spin–orbit coupling a gap in r²SCAN is usually too narrow, so it needn't be nearer the real one than the gap without.", "r²SCAN can choose the wrong magnetic order, or give one to a crystal that really has none."], "caution": "Some of these results are doubtful; see the notes after them.", "values": {"refractive_index_at_long_wavelengths": 2.09, "electronic_permittivity": 4.35, "refractive_index_at_589_nm": 2.2, "refractive_index_at_589_nm_by_polarisation": {"along a": 2.33, "along b": 2.1, "along c": 2.16}, "birefringence_at_long_wavelengths": 0.156, "birefringence_at_589_nm": 0.236, "abbe_number": null, "onset_of_direct_absorption_at_1_per_μm_eV": 2.71, "onset_above_band_gap_eV": 0.19, "onset_of_direct_absorption_at_10_per_μm_eV": 3.4, "direct_absorption_at_589_nm_per_μm": 0, "efficiency_of_an_ideal_solar_cell_0.5_μm_thick_by_direct_absorption_percent": 8.0}, "structure": {"cell": {"a": 7.794, "b": 7.978, "c": 11.164}, "sites": [["Cs", "4e", 0, 0.25, 0.6211], ["U", "4a", 0, 0, 0], ["Pu", "4c", 0.25, 0.25, 0.25], ["O", "4e", 0, 0.25, 0.3176], ["O", "4e", 0, 0.25, 0.9364], ["O", "16j", 0.188, 0.0574, 0.1227]], "relaxed_in": "r²SCAN", "starting_structure": "a calculated one from the Alexandria database"}, "ground_state": {"method": "r²SCAN", "program": "dft", "energy_above_hull_meV_per_atom": 33, "magnetic_order": "ferromagnetic", "kind_of_order_is_decided_in_this_method": false}, "notes_on_the_results": {"notes": ["Every transition is moved up by 1.41 eV, which makes the least direct gap 2.60 eV, as in HSE06. The band gap in HSE06 is 2.53 eV, and without phonons nothing is absorbed between the two.", "The transition across r²SCAN's least direct gap, at the zone-boundary point k = (0, 0.5, 0.5), is forbidden or nearly so: its Kane energy 2|p|²/m is under 0.01 eV. The first transition at that point whose mean Kane energy is 1 eV or more lies 2.65 eV higher.", "Some polarisation reaches 1 per μm at 2.69 eV, and at 3.05 eV all of them do, a spread of 0.36 eV. By axis, it is first reached at 2.69 eV along a, 2.88 eV along b and 2.95 eV along c.", "Up to 10 eV, the mean ε₂, smoothed by 0.1 eV, has peaks of 3.8 at 4.9 eV and 4.0 at 7.0 eV.", "The mean index rises by 0.1268 from 656 to 486 nm, for an Abbe number of 9.5, which doesn't count, since the crystal absorbs at or near those wavelengths.", "Sunlight (AM1.5G) offers 5.9 mA/cm² above the band gap of 2.53 eV, of which a film 500 nm thick on a mirror, with no reflection at its front, absorbs 3.9 by direct transitions. With only the radiative loss of a perfect absorber with that gap, a film's efficiency would be 8.0%. That is as uncertain as the absorption near the edge.", "The shift exceeds the gap that it corrects, so the strength of the absorption near the edge is uncertain. Where that absorption is strong, the index is uncertain too, even at long wavelengths. In a magnet one shift for all transitions is crude, and those within an ion's own shell, which colour many such crystals, are missing. Its magnetic order, with its orbitals, has less symmetry than the given structure, and so adds to any difference between polarisations. Domains, or warmth, would average that part out. With uranium and Pu, spin–orbit coupling could lower the edge by anything from almost nothing to about 1.2 eV, and no value from this spectrum is corrected for that. If p, d or f levels of uranium and Pu form a band edge, spin–orbit coupling mixes them, which can brighten a weak or forbidden transition, though not one that parity forbids, and can shrink the spread between polarisations. r²SCAN misplaces the f levels of uranium and Pu, so the transitions from or to them are unreliable.", "The order of its spins splits polarisations that the given structure makes alike, so the spread of the onsets is unsure, and the birefringence may owe something to that order.", "The remaining notes are on the crystal's structure and ground state.", "The ground state's moments on plutonium are the spins alone, without the orbital moments that spin–orbit coupling brings. The real moments on plutonium, and their order, may be quite different, or they may vanish.", "The magnetic order is undecided, since the lowest states are too close to rank with confidence.", "The gap depends on the order: in r²SCAN and on the same k-points, another state, with opposed spins and no net moment, has a gap that is 0.06 eV wider.", "A distortion to a lower symmetry shifts atoms by up to 0.10 Å, which is averaged out in the structure that is given."]}, "run_times": {"this_property": ["HSE06 single point with band energies, 2 runs (18 atoms, 3×3×3 k-mesh, bands at 5 k-points, spin-polarised): 5.7 to 11 min each on 16 vCPUs.", "PBEsol+U single point, 2 runs (18 atoms, 2×2×2 k-mesh, spin-polarised): 39 to 57 s each on 4 vCPUs (Intel Xeon).", "PBEsol+U search for the lowest filling of the orbitals (18 atoms, 2×2×2 k-mesh, spin-polarised, light settings): 3.7 min on 4 vCPUs (Intel Xeon).", "r²SCAN single point with independent-particle optics, 2 runs (18 atoms, 120 k-points, spin-polarised): 81 s (1 k-point for the optics, 74 empty bands) and 12 min (116 empty bands, k·p interpolation between the k-points) on 16 vCPUs.", "Together these used 8.2 vCPU-hours."]}}